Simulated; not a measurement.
{"formula": "SrV2F6", "space_group": "P-31m", "property": "effective masses", "method": {"name": "r²SCAN+U without spin–orbit coupling or phonons, as the bare bands' conductivity masses, averaged over each edge's carriers at 300 K", "program": "The DFT code and BoltzTraP2 26.3.1"}, "notes": ["A carrier's mass is the harmonic mean over directions.", "The distance to the next band is the least at one k-point, among the states within 0.1 eV of the edge.", "The moments are held in their order, which a real crystal may have lost at 300 K. Another order, even of nearly the same energy, can halve or double a heavy mass.", "Values are capped at 50 mₑ. A heavier mass is only rough, and the interpolation's noise can make it far too light.", "These masses can depend strongly on the U, and with the same U two codes differed by a quarter in one of our tests. Real carriers in such a crystal may hop as small polarons, which are left out.", "The remaining notes are on the crystal's structure and ground state.", "In our tests on five chlorides and bromides, the gap in r²SCAN with a U was up to 1.5 eV too narrow. We have tested no fluoride, whose gap may be several eV too narrow.", "r²SCAN+U can choose the wrong magnetic order, or give one to a crystal that really has none."], "caution": "Some of these results are doubtful; see the notes after them.", "values": {"electron_mass_mₑ": 0.57, "electron_masses_by_direction_mₑ": {"in the ab plane": 0.56, "along c": 0.57}, "electron_density_of_states_mass_mₑ": 0.56, "effective_density_of_conduction_states_at_300_K_per_cm3": 1.1e+19, "conduction_bottom_at": "Γ", "distance_to_the_next_conduction_band_of_its_spin_eV": 1.43, "hole_mass_mₑ": "over 50", "hole_masses_by_direction_mₑ": {"in the ab plane": "over 50", "along c": "over 50"}, "hole_density_of_states_mass_mₑ": "over 50", "valence_top_at": "A", "distance_to_the_next_valence_band_of_its_spin_eV": 0.0}, "structure": {"cell": {"a": 5.397, "c": 5.287}, "sites": [["Sr", "1a", 0, 0, 0], ["V", "2d", "1/3", "2/3", 0.5], ["F", "6k", 0.3543, 0, 0.2833]], "relaxed_in": "r²SCAN+U (U = 1 eV on V)", "starting_structure": "a calculated one from the Alexandria database"}, "ground_state": {"method": "r²SCAN+U", "program": "dft", "energy_above_hull_meV_per_atom": 28, "magnetic_order": "antiferromagnetic"}, "notes_on_the_results": {"notes": ["Holes, whose edge lies at A: 110 mₑ in the ab plane and 260 along c, with a harmonic mean of 130. Their density-of-states mass, with all bands and valleys, is 60 mₑ. At the edge's own wavevector, the next band of its spin lies 0.01 eV lower. Among the states within 0.1 eV of the edge, that vertical distance falls to zero."], "on_the_method": {"known_error": "We have no test on magnets or on bands as narrow as its holes', whose masses depend strongly on the functional and the U, and whose real carriers often hop as small polarons."}}, "run_times": {"this_property": ["r²SCAN+U single point with band energies, 4 runs (9 atoms, 7×7×7 k-mesh, spin-polarised): from 11 s (bands at 66 k-points) to 21 s (bands at 320 k-points) on 16 vCPUs (AMD EPYC), summing to 63 s.", "r²SCAN+U single point with band energies (9 atoms, 7×7×7 k-mesh, bands at 37 k-points, spin-polarised): 22 s on 4 vCPUs (AMD EPYC).", "BoltzTraP2, band interpolation and Boltzmann transport (9 atoms, 8 bands, 128 irreducible k-points): 7 s on 4 vCPUs (AMD EPYC).", "Together these used 19 vCPU-minutes."]}}